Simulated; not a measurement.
{"step": "N(CH3)2* → CH3NCH2* + H*", "face": "tetragonal MoSi₂(112)", "about": "Part of a network of reactions for the thermal atomic layer deposition of MoSi2 on itself. The slab was cut from the crystal at rev-vdW-DF2's lattice (a = 3.215, c = 7.867 Å), and is 8.3 Å thick, with its lowest 57% of atoms held and Si outermost. In rev-vdW-DF2 it had the lowest surface energy of 19 endings of 9 low-index faces that aren't polar, each in its smallest cell, at chemical potentials midway between those of the film's equilibria with its two neighbouring solids. In rev-vdW-DF2's tests of this slab with Cl, CO and an adatom, a finer k-mesh than the energies' moved an energy of adsorption by up to 0.02 eV (1.8%), a wider cell (where the site was the same) by 0.03 eV (2.3%), and more held layers by 0.09 eV (7.4%), where the percentages are of those energies' mean size. Its outer atoms shift off their symmetric places, in patterns that lie within 0.02 eV a cell of one another. The film is taken to be this form of the crystal, though it may grow in another, or be amorphous.", "method": "Plane-wave PAW DFT in our DFT code. rev-vdW-DF2 made the structures and vibrations, from starts that learned potentials proposed, and r²SCAN+rVV10, optB88-vdW and RPBE are single points on those structures. optB88-vdW is close kin to rev-vdW-DF2, so their agreement shows little, and RPBE has no dispersion, so it binds large fragments too weakly. A star marks what is adsorbed. Each fragment is alone in its cell on a clean face, where a film that grows is crowded and rough. Energies are electronic, with no zero-point energy unless they say so. The slab is Mo24Si60, with its lowest 48 atoms held, in a cell of 1.24 nm² by 25 Å, with a dipole correction. Its k-mesh is 2×2 shifted for structures and 3×3 for energies, which are extrapolated from a Gaussian smearing of 0.2 eV. Each energy had a search for lower electronic states. rev-vdW-DF2's also tested for a magnet, and the other methods have spin only where it found one. Wavenumbers are with the slab held still, so by the reduced mass the stretch of a bond to one of its atoms is too low, by up to about half where that atom is much the lighter. Reactants and products are each at their lowest found, and apart, from runs that aren't among those timed here. Atoms count as bonded within 1.22 times the sum of their covalent radii plus 0.1 Å, and hollows of different stacking aren't told apart.", "search": "The learned potential PET-MAD began 18 scans and 40 guesses with the bonds half made, and refined the lowest, which it also tried at 24 other places. Another learned potential climbed from 32 copies of the lowest tops. DFT tried 3 of the lowest paths, and a lower one may exist. Moves between sites and conformers are taken to be faster than the step. One calculator jumped between all these structures, which is the likely cause of any warning on its trajectory's energy.", "known_errors": ["Against 15 barriers of small molecules on Ru, Rh, Ir and NiAl, derived from measurements (three are those of functionals that match molecular beams, one of them RPBE), the mean absolute error was 0.41 eV (46% of the mean size) in rev-vdW-DF2, 0.50 (55%) in r²SCAN+rVV10, 0.35 (39%) in optB88-vdW and 0.16 (18%) in RPBE. On average rev-vdW-DF2 put the 7 from the gas 0.56 eV (77%) too low, the 5 splittings on the surface 0.29 eV (31%) too low and the 3 recombinations 0.28 eV (22%) too high. In rev-vdW-DF2, 29 differences between them of over 0.2 eV (0.87 on average) were 58% off, and 86% had the right sign. So rev-vdW-DF2 missed our pass mark (0.2 eV and 25%, with differences under 50% off and 85% right in sign). RPBE met it. Trends between faces are barely tested. No measured case had a halogen, a precursor or a large ligand, or was on Mo or a silicide.", "A random 162 steps were searched again on PET-MAD alone, about three times as hard and from another seed. In rev-vdW-DF2 its top was over 0.1 eV lower (about 14% of a typical barrier) in 24, and that much higher in 11. Only 10 of the lower ones were converged saddles that lead to the products, and those were at most 0.5 eV lower.", "As a test of the program alone, VASP made r²SCAN+rVV10 single points on the same structures for 1099 steps of smaller fragments without spin. Its barriers differed from our DFT code's by a mean 0.004 eV (0.6% of their mean size), and by at most 0.03."], "outcome": "The top is a saddle that was converged on DFT's forces, with a negative curvature along its mode. DFT relaxations from its two sides gave the structures before and after it. Those could stop at 0.05 eV/Å, so either may be a shelf and no true minimum.", "top_above_the_reactants_eV": {"rev-vdW-DF2": 1.15, "r²SCAN+rVV10": 1.2, "optB88-vdW": 1.17, "RPBE": 1.32, "range": "0.17 eV, 14% of their mean size (0.05 eV without RPBE)"}, "reaction_energy_eV": {"rev-vdW-DF2": 0.32, "r²SCAN+rVV10": 0.26, "optB88-vdW": 0.31, "RPBE": 0.48, "range": "0.22 eV, 64% of their mean size (0.06 eV without RPBE)", "signs": "agree"}, "rates": {"about": "By transition-state theory, at kT/h over the highest in free energy of the top and the two sides, with no tunnelling, diffusion or count of equivalent paths. Where two fragments meet, a constant is per site, and is to be multiplied by both coverages. The adsorbate's atoms vibrate harmonically on a rigid slab, with imaginary modes and those under 50 cm⁻¹ raised to that, which understates the entropy of what is loosely bound.", "°C": [200, 300, 400], "forward": {"rev-vdW-DF2_zero_point_change_to_the_top_eV": -0.15, "rev-vdW-DF2_prefactor_over_the_top_at_300_°C_per_s": "1.3e+12", "log10_rate_constant_per_s": {"rev-vdW-DF2": [1.5, 3.4, 4.7], "r²SCAN+rVV10": [0.9, 2.9, 4.3], "optB88-vdW": [1.2, 3.1, 4.5], "RPBE": [-0.3, 1.9, 3.4], "range": [1.8, 1.5, 1.3], "range_without_RPBE": [0.6, 0.5, 0.4]}}, "backward": {"rev-vdW-DF2_zero_point_change_to_the_top_eV": -0.05, "rev-vdW-DF2_prefactor_over_the_top_at_300_°C_per_s": "2.3e+13", "log10_rate_constant_per_s": {"rev-vdW-DF2": [4.9, 6.4, 7.5], "r²SCAN+rVV10": [3.7, 5.4, 6.7], "optB88-vdW": [4.6, 6.2, 7.3], "RPBE": [4.8, 6.4, 7.5], "range": [1.2, 1.0, 0.8], "range_without_RPBE": [1.2, 1.0, 0.8]}}}, "in_rev-vdW-DF2": {"apart": {"N(CH3)2*": "N to 1 Si", "CH3NCH2*": "C to 1 Si; N to 1 Si", "H*": "H to 1 Si"}, "along_the_path": {"before": {"eV_against_the_top_on_the_structures_mesh": -1.18, "parting_C1–H3_Å": 1.11, "bonded": "N to 1 Si"}, "top": {"eV_against_the_top_on_the_structures_mesh": 0.0, "parting_C1–H3_Å": 1.75, "bonded": "H to 1 Si; N to 1 Si"}, "after": {"eV_against_the_top_on_the_structures_mesh": -0.51, "parting_C1–H3_Å": 4.49, "bonded": "H to 1 Si; N to 1 Si"}}, "at_the_top": {"bonds_to_the_slab_Å": {"H3–Si(s)": [1.65], "N5–Si(s)": [1.88]}, "own_bonds_Å": {"C1–H2": 1.09, "C1–H4": 1.09, "C1–N5": 1.33, "N5–C6": 1.47, "C6–H7": 1.1, "C6–H8": 1.1, "C6–H9": 1.1}, "bader_charge_e": -0.74, "bader_charges_e": {"C1": 0.52, "H2": 0.08, "H3": -0.43, "H4": 0.06, "N5": -1.38, "C6": 0.31, "H7": 0.04, "H8": 0.03, "H9": 0.02}, "work_function_eV": {"clean": 4.58, "with_it": 3.78}, "largest_move_of_a_slab_atom_Å": 0.43, "wavenumbers_cm-1": "689i 74 101 118 189 254 303 395 515 657 809 919 994 1071 1095 1220 1276 1381 1394 1423 1433 1495 2934 2999 3001 3034 3108", "structure_Å": "C1 0.00 0.00 2.24; H2 0.61 0.75 1.73; H3 -1.42 0.78 1.58; H4 -0.34 0.20 3.26; N5 0.12 -1.26 1.84; C6 -0.54 -2.30 2.63; H7 -1.60 -2.38 2.35; H8 -0.07 -3.27 2.42; H9 -0.45 -2.07 3.70; Si(s) -2.08 1.29 0.15; Si(s) 0.70 -1.63 0.09"}}, "run_times": ["a search for a fragment's poses with the learned potential PET-MAD (93 atoms): 737 s on 16 vCPUs (AMD EPYC).", "a search for a step's saddles with the learned potential PET-MAD (93 atoms): 1,408 s on 16 vCPUs (AMD EPYC).", "rev-vdW-DF2 search for a saddle and its ends in our DFT code, with the learned potential PET-MAD choosing the steps (93 atoms): 1,059 s on 16 vCPUs (AMD EPYC).", "rev-vdW-DF2 relaxation of a slab in our DFT code (84 atoms): 23 s on 16 vCPUs (AMD EPYC).", "rev-vdW-DF2 single point on a slab in our DFT code, with a search for lower electronic states, 3 runs (84 to 93 atoms): 16 to 352 s each on 16 vCPUs (AMD EPYC).", "r²SCAN+rVV10 single point on a slab in our DFT code, with a search for lower electronic states, 2 runs (84 to 93 atoms): 92 to 143 s each on 16 vCPUs (AMD EPYC).", "optB88-vdW single point on a slab in our DFT code, with a search for lower electronic states, 2 runs (84 to 93 atoms): 29 to 54 s each on 16 vCPUs (AMD EPYC).", "RPBE single point on a slab in our DFT code, with a search for lower electronic states, 2 runs (84 to 93 atoms): 41 to 50 s each on 16 vCPUs (AMD EPYC).", "searches for saddles and their ends with a learned potential, and not DFT (93 atoms): 26 s on one shared H100.", "rev-vdW-DF2 force constants of an adsorbate by finite differences in our DFT code, 2 runs (93 atoms): 458 to 561 s each on 16 vCPUs (AMD EPYC)."]}